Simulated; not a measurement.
{"subject": "Segregation of Pt to the coincidence interface of Cu(111) with Al-terminated α-Al2O3(0001)", "series": ["Guests at the coincidence interface of Cu(111) with Al-terminated α-Al2O3(0001), in which the guest changes", "Pt at the interfaces of Cu (fcc), in which the other material or the faces that meet changes"], "method": "Plane-wave PAW r²SCAN, at a cutoff of 570 eV, with no spin–orbit coupling, zero-point energy or entropy. The periodic cell has 175 sites and one guest for every 0.72 nm² of the interface, 9.1 Å from its images. Its size is fixed, and its second interface, whose atoms are held, is 15.0 Å away across the Cu. The learned potential PET-MAD proposed forms at the interface from 23 starts. r²SCAN relaxed 7 of those forms, mostly the likeliest to be lowest. The perfect crystal, in a cell of 108 sites, was searched likewise. The starts had the guest both on sites and in holes, and an atom that it replaces goes to the perfect crystal. A guest beside a vacancy wasn't tried, and a large one may lie lower there. Nor was it tried on the sites of the Al2O3 or inside that, where it may lie lower. Relaxations ran to 0.015 eV/Å, looser than the program's default, on 6 k-points with a Gaussian smearing of 0.25 eV. Each energy is a single point on 33 k-points, at a smearing of 0.15 eV, with a search for lower electronic states, extrapolated to no smearing. In those the program solves a few k-points and interpolates to the rest, which isn't its default, and the search's trials take a coarser mesh. The other cells' meshes are about as dense. The other methods are such single points on r²SCAN's lowest structures, scaled to their own volume of Cu: PBEsol (510 eV, lengths × 0.9964) and RPBE (510 eV, lengths × 1.0269). Neighbours are an element's atoms up to 1.25 times as far as its nearest. A segregation energy is a form's energy less that of the guest's lowest form in the perfect crystal, so a negative one means that the interface binds it. Whether the guest would dissolve or precipitate isn't tested.", "known_errors": "In our tests on 6 cases at interfaces, twice the area moved the lowest segregation energy by 0.04 eV on average (8% of the mean size, and at most 0.11 eV), and the change in the work of separation by 0.07 eV on average (8% of the mean size, and at most 0.18 eV). Harder searches on other potentials found a form over 0.05 eV lower, in the bulk or at the interface, in none of 20 random cases, and on the faces in 4 of 20. None of those tests had a compound wire or SiO2. ", "lab_check": "Too few measurements could be compared to pass or fail our segregation energies at interfaces. Against the only one, a loosely measured enthalpy at Al's interface with Al₂O₃, r²SCAN bound the guest too weakly, by 57% of the measured size.", "clean_interface": {"method": "r²SCAN", "surface_cells_of_wire_and_partner": [13, 4], "angle_between_their_shortest_lattice_vectors_deg": 13.9, "wire_strain_percent": 0, "partner_principal_strains_percent": [-4.2, -4.2], "wire_thickness_A": 15.0, "partner_thickness_A": 10.1, "wire_atoms_in_a_full_layer": 13, "wire_atoms_added_at_the_interface": 4, "wires_outer_layers": [{"atoms": 4, "spacing_from_the_partners_first_layer_A": 0.79}, {"atoms": 13, "spacing_from_the_partners_first_layer_A": 2.64}], "pairs_across_the_interface": {"Cu-Al": {"shortest_A": 2.63, "within_3.04_A": {"pairs_per_nm2": 30.6, "mean_A": 2.77}}, "Cu-O": {"shortest_A": 2.0, "within_2.38_A": {"pairs_per_nm2": 16.7, "mean_A": 2.08}}}, "work_of_separation_J_m2": 1.68, "parted_face": "The faces keep the interface's own arrangement or number of atoms, so they aren't both perfect.", "work_of_adhesion_against_a_perfect_face_J_m2": 1.05, "work_of_parting_one_layer_within_the_wire_J_m2": 2.94, "found_by": "learned potentials' searches over translations and the number of the wire's atoms, with the lowest forms relaxed in r²SCAN. The orientation and termination were chosen, and the interface was kept sharp.", "works_between_the_materials": "They're of this form in a slab with the oxide's far face bare, since a second interface raises them."}, "in_the_perfect_crystal": [{"form": "in place of Cu", "r²SCAN": {"site_without_the_guest": {"neighbours": "12 Cu at a mean 2.53 Å", "Voronoi_volume_A3": 11.4}, "guest_to_neighbours_A": {"Cu": [2.57, 2.57, 2.57, 2.57, 2.57, 2.58, 2.58, 2.58, 2.58, 2.58, 2.58, 2.58]}, "guest_Voronoi_volume_A3": 12.1, "largest_move_of_the_host_A": 0.05, "guest_Bader_charge_e": -0.74}}], "at_the_interface": [{"form": "in place of Cu, 1.5 Å from the plane", "such_places_per_nm2": 4.17, "r²SCAN": {"site_without_the_guest": {"neighbours": "10 Cu at a mean 2.55 Å and 1 Al at a mean 2.68 Å", "Voronoi_volume_A3": 12.6}, "guest_to_neighbours_A": {"Al": [2.53], "Cu": [2.55, 2.56, 2.58, 2.58, 2.58, 2.61, 2.64, 2.7, 2.72, 2.72], "O": [3.43, 3.54, 3.82, 4.01]}, "guest_Voronoi_volume_A3": 13.3, "largest_move_of_the_host_A": 0.18, "guest_Bader_charge_e": -1.1, "segregation_energy_eV": -0.57}}, {"form": "in place of Cu, 1.4 Å from the plane", "such_places_per_nm2": 4.17, "r²SCAN": {"site_without_the_guest": {"neighbours": "10 Cu at a mean 2.56 Å, 1 Al at a mean 2.92 Å and 3 O at a mean 3.74 Å", "Voronoi_volume_A3": 13.3}, "guest_to_neighbours_A": {"Cu": [2.52, 2.54, 2.61, 2.62, 2.63, 2.63, 2.65, 2.71, 2.74, 2.76, 2.95], "Al": [2.64], "O": [3.25, 3.75, 3.75, 4.05]}, "guest_Voronoi_volume_A3": 13.8, "largest_move_of_the_host_A": 0.28, "guest_Bader_charge_e": -1.04, "segregation_energy_eV": -0.34}}, {"form": "in place of Cu, 1.6 Å from the plane", "such_places_per_nm2": 4.17, "r²SCAN": {"site_without_the_guest": {"neighbours": "10 Cu at a mean 2.51 Å and 2 Al at a mean 3.52 Å", "Voronoi_volume_A3": 12.9}, "guest_to_neighbours_A": {"Cu": [2.47, 2.51, 2.54, 2.56, 2.59, 2.6, 2.62, 2.62, 2.63, 2.64], "Al": [3.05]}, "guest_Voronoi_volume_A3": 13.8, "largest_move_of_the_host_A": 0.2, "guest_Bader_charge_e": -0.81, "segregation_energy_eV": -0.1}}, {"form": "in place of Cu, 3.6 Å from the plane", "such_places_per_nm2": 4.17, "r²SCAN": {"site_without_the_guest": {"neighbours": "12 Cu at a mean 2.54 Å", "Voronoi_volume_A3": 11.6}, "guest_to_neighbours_A": {"Cu": [2.54, 2.56, 2.57, 2.57, 2.57, 2.58, 2.58, 2.6, 2.61, 2.61, 2.63, 2.63]}, "guest_Voronoi_volume_A3": 12.2, "largest_move_of_the_host_A": 0.11, "guest_Bader_charge_e": -0.74, "segregation_energy_eV": -0.08}}, {"form": "in place of Cu, 1.5 Å from the plane (the roomiest site)", "such_places_per_nm2": 1.39, "r²SCAN": {"site_without_the_guest": {"neighbours": "9 Cu at a mean 2.55 Å", "Voronoi_volume_A3": 14.7}, "guest_to_neighbours_A": {"Cu": [2.57, 2.58, 2.58, 2.59, 2.59, 2.59, 2.69, 2.7, 2.7, 3.11, 3.13, 3.16], "O": [3.53, 3.54, 3.55, 4.33, 4.34, 4.36]}, "guest_Voronoi_volume_A3": 15.2, "largest_move_of_the_host_A": 0.08, "guest_Bader_charge_e": -0.6, "segregation_energy_eV": -0.02}}, {"form": "in place of Cu, 1.7 Å from the plane", "such_places_per_nm2": 4.17, "r²SCAN": {"site_without_the_guest": {"neighbours": "10 Cu at a mean 2.48 Å", "Voronoi_volume_A3": 11.8}, "guest_to_neighbours_A": {"Cu": [2.37, 2.49, 2.5, 2.51, 2.53, 2.55, 2.56, 2.62, 2.63, 2.7], "Al": [3.18]}, "guest_Voronoi_volume_A3": 12.8, "largest_move_of_the_host_A": 0.16, "guest_Bader_charge_e": -0.83, "segregation_energy_eV": 0.04}}, {"form": "in place of Cu, 0.3 Å from the plane, towards the Al2O3 (the tightest site)", "such_places_per_nm2": 1.39, "r²SCAN": {"site_without_the_guest": {"neighbours": "3 O at a mean 2.07 Å, 3 Cu at a mean 2.39 Å and 4 Al at a mean 2.75 Å", "Voronoi_volume_A3": 11.4}, "guest_to_neighbours_A": {"O": [2.23, 2.23, 2.23], "Cu": [2.42, 2.42, 2.42], "Al": [2.76, 2.76, 2.76, 2.96]}, "guest_Voronoi_volume_A3": 12.8, "largest_move_of_the_host_A": 0.14, "guest_Bader_charge_e": -0.34, "segregation_energy_eV": 1.5}}], "lowest_form": {"segregation_energy_eV": {"r²SCAN": -0.57, "PBEsol": -0.51, "RPBE": -0.48}, "agreement": "The methods agree on the sign. In r²SCAN, PBEsol and RPBE the interface binds the guest. They span 0.09 eV, or 16% of the largest."}, "cohesion": {"method": "The cell is parted between its two materials by 13 Å of vacuum, with a dipole correction, and relaxed. The change in the work of separation is the guest's energy on the faces less that in its lowest form at the interface (Rice and Wang's measure), so a positive one strengthens it and a negative one embrittles it. This is ideal brittle parting, with no plasticity, and it matters only as far as the guest gathers there. r²SCAN relaxed 3 of the potential's forms on the faces. The two materials stay joined at the cell's second interface.", "lab_check": "This sort missed its lab check, of the sign of a guest's effect on adhesion. With the guest in the lowest form that counted on either face, r²SCAN (in some cases r²SCAN+rVV10) had the right sign in 12 of 13 cases where it lowers a measured adhesion, and in 6 of 11 where it raises one (3 of 11 before we found values on oxides' faces unsound, and stopped counting them). With the guest kept on the wire's face those were 9 of 13 and 9 of 11. Most of the measurements are loose, and a bare face can be far more reactive than a real one.", "doubts": ["Some of these results are doubtful; see the notes after them."], "with_the_guest_on_the_face_of_the_wire": {"form": "in place of Cu, 1.7 Å beneath the outermost plane of the face of Cu, which is only of adatoms", "r²SCAN": {"site_without_the_guest": {"neighbours": "10 Cu at a mean 2.52 Å", "Voronoi_volume_A3": 14.0}, "guest_to_neighbours_A": {"Cu": [2.51, 2.54, 2.55, 2.56, 2.57, 2.61, 2.63, 2.66, 2.66, 2.67]}, "guest_Voronoi_volume_A3": 15.3, "largest_move_of_the_host_A": 0.21, "guest_Bader_charge_e": -0.75, "change_in_work_function_eV": 0.06, "segregation_energy_eV": -0.25}, "change_in_work_of_separation_eV_per_guest": {"r²SCAN": 0.32, "PBEsol": 0.29, "RPBE": 0.32}, "at_this_coverage": {"r²SCAN": {"J_m2": 0.07, "percent_of_the_clean_work": 4.2}}, "agreement": "The methods agree on the sign. In r²SCAN, PBEsol and RPBE it raises the work of this parting, which may not be the easiest. They span 0.03 eV, or 9% of the largest."}, "with_the_guest_on_the_face_of_the_other_material": "No value is given. In this cell a guest there can trade electrons with the wire, through the second interface, which it couldn't once they were parted. ", "notes_on_the_results": {"doubts": ["Relaxed again without the guest, the host of the form on the Cu ends in another form, 0.31 eV below the clean parted cell in r²SCAN. The guest's energies there count from that host. If it takes that form only once the guest has gone, they're too high by as much.", "So its faces are metastable, and the value of a guest that disturbs them is unsure by up to about 0.6 eV."]}}, "structure": {"about": "The lowest form at the interface, relaxed in r²SCAN, in Å, from the guest outwards. The interface is normal to z.", "cell": [[8.849, 2.19, 0.0], [-6.321, 6.569, 0.0], [0.0, 0.0, 25.072]], "atoms": "Pt 0.00 0.00 0.00; Al 0.55 0.27 2.46; Cu 2.52 0.04 -0.39; Cu 1.28 2.20 -0.22; Cu 1.32 -2.21 -0.10; Cu -2.58 -0.03 -0.08; Cu -1.31 2.22 -0.23; Cu -1.43 -1.38 1.70; Cu -1.22 -2.31 -0.36; Cu -1.30 0.71 -2.25; Cu 0.02 -1.47 -2.28; Cu 1.23 0.73 -2.31; Cu -0.07 2.83 1.68; O 0.05 -1.22 3.20; O -0.50 1.46 3.18; Cu -0.01 2.90 -2.29; Cu 3.26 -0.57 1.67; Cu -2.54 -1.48 -2.25; Cu 2.53 -1.51 -2.28; O 2.12 0.60 3.12; O -2.35 -0.47 3.21; Cu -3.74 2.24 -0.34; Cu 3.82 -2.19 -0.11; Cu 2.54 2.88 -2.25; Cu -3.79 0.71 -2.26; Cu 1.23 -3.65 -2.27; Cu -2.52 2.93 -2.31; Cu 3.81 0.73 -2.28; O 2.65 -1.84 3.17; Cu -1.27 -3.71 -2.31; Cu -1.28 -0.76 -4.31; Cu -0.03 1.43 -4.33; Cu 1.25 -0.76 -4.34; O -1.79 -2.89 3.12; O 1.32 3.16 3.16; Al -3.88 -0.81 2.47; Al -1.98 1.03 4.12; Al -0.73 -4.08 2.46; Al 1.18 -2.27 4.12; O -3.12 2.04 3.13; Al -1.34 -1.53 4.46; O 0.82 -3.76 3.17; Cu -5.02 -0.02 -0.12; Cu 5.06 0.01 -0.05; Al 2.43 2.09 4.10; Cu 2.51 1.43 -4.34; Cu -4.66 1.66 1.67; Cu -2.55 1.44 -4.34; Cu -0.02 -2.95 -4.34; Al -0.08 2.84 4.45; Al 3.71 -3.02 2.46; Al 3.08 -0.45 4.45; O -1.00 0.00 5.38; O 4.49 -0.12 3.20; O 1.58 -0.91 5.37; Cu 5.06 -1.46 -2.21; O 1.07 1.77 5.36; Cu 1.25 3.61 -4.34; Cu 3.78 -0.76 -4.31; Cu -1.28 3.64 -4.33; Cu -3.81 -0.75 -4.33; Cu 2.51 -2.95 -4.34; Cu -2.55 -2.94 -4.33; O -4.95 0.36 3.18; O -0.20 -2.61 5.37; O -1.59 2.39 5.36; Al 0.55 0.29 6.28; O -3.36 0.69 5.37; Cu -0.04 -0.04 -6.40; O -2.84 -2.00 5.37; O 3.42 1.09 5.36; Al -4.52 1.74 4.45; O 2.16 -3.29 5.36; Cu -6.29 2.16 -0.12; O 5.25 -2.67 3.17; Cu 6.36 -2.20 -0.18; Cu -5.08 1.43 -4.32; Cu 1.23 2.15 -6.39; Cu 2.50 -0.04 -6.40; Cu -1.29 2.15 -6.39; Cu -2.56 -0.04 -6.38; Cu 1.23 -2.23 -6.39; Cu -1.29 -2.23 -6.39; O 4.23 -1.51 5.37; Al 5.61 -1.18 4.12; Al -1.98 1.02 6.73; Al 1.18 -2.26 6.73; Al -3.87 -0.80 6.27; Al 2.45 2.12 6.72; Al -0.71 -4.09 6.28; O 0.15 -1.07 7.59; O -0.42 1.33 7.59; Cu 3.76 -2.22 -6.40; Cu -3.83 2.15 -6.40; O 1.94 0.62 7.58; Al 3.71 -2.99 6.28; O -2.48 -0.48 7.58; Cu 5.02 -0.04 -6.38; O -6.02 1.28 5.36; Cu -5.09 -0.04 -6.39; O 2.74 -1.96 7.59; O -1.68 -3.05 7.58; O 1.41 3.31 7.59; O -3.02 2.22 7.58; O 0.67 -3.76 7.59; Cu 1.21 0.69 -8.44; Cu -1.31 0.67 -8.47; Cu -0.04 -1.51 -8.46; O 6.59 -2.19 5.36; Al 5.61 -1.17 6.73; O 4.57 0.02 7.58; Al -1.34 -1.53 8.62; Al 0.56 0.30 8.86; Cu -0.04 2.87 -8.46; Cu 2.48 -1.51 -8.46; Cu -2.57 -1.51 -8.44; O -4.85 0.24 7.58; Al -0.08 2.85 8.63; Al 3.09 -0.44 8.62; Cu 6.29 -2.23 -6.39; Cu 3.74 0.68 -8.44; Cu -6.35 2.15 -6.40; Cu -2.56 2.87 -8.44; Cu 2.49 2.87 -8.47; Cu -3.84 0.69 -8.44; Cu -1.31 -3.71 -8.44; Cu 1.22 -3.69 -8.46; O 5.10 -2.67 7.59; Al -3.87 -0.80 8.84; Al -0.72 -4.08 8.86; O -0.87 -0.16 9.81; Al -4.50 1.75 8.62; Cu 5.01 -1.50 -8.47; O 1.68 -0.72 9.79; O 0.90 1.78 9.79; Al 3.72 -3.00 8.86; O -0.38 -2.61 9.79; O -1.49 2.55 9.79; O -2.76 -1.82 9.77; O -3.54 0.67 9.77; O 3.54 0.94 9.77; Al -1.98 1.01 10.33; Cu 1.19 -0.74 -10.50; Cu -0.07 1.40 -10.52; O 2.28 -3.45 9.79; Al 1.19 -2.26 10.34; Cu -1.31 -0.81 -10.54; O 4.04 -1.53 9.81; Al 2.47 2.12 10.33; Cu 2.46 1.38 -10.49; Cu -2.60 1.42 -10.50; Cu -0.09 -3.01 -10.49; Cu -3.85 -0.79 -10.45; Cu 1.22 3.58 -10.52; Cu 3.71 -0.79 -10.53; Cu 2.52 -2.98 -10.50; Cu -1.32 3.61 -10.52; Cu -2.56 -2.97 -10.50; O -5.92 1.48 9.81; Cu -5.10 1.43 -10.54; Al 5.61 -1.15 10.33; O 6.69 -2.34 9.79; Cu -0.13 -0.08 12.40; Cu 1.19 -2.26 -12.34; Cu 2.41 -0.08 12.40; Cu -1.31 -2.29 12.40; Cu -2.63 -0.03 -12.46; Cu 1.18 2.10 -12.52; Cu -1.35 2.14 -12.52; Cu 3.73 -2.21 12.40; Cu -3.86 2.16 12.40; Cu 5.03 -0.06 -12.46; Cu -5.15 -0.11 -12.46; Cu -6.36 2.08 12.40; Cu 6.27 -2.26 -12.52"}, "run_times": ["relaxations with the learned potential PET-MAD, which propose the guest's sites, 3 runs (108 to 175 atoms): 122 to 322 s each on 16 vCPUs (AMD EPYC).", "r²SCAN relaxation, 4 runs (108 to 109 atoms): 110 to 1,784 s each on 8 vCPUs (AMD EPYC, Intel Xeon).", "r²SCAN single point, with a search for lower electronic states, in the DFT code, 9 runs (108 to 175 atoms): 41 to 105 s each on one H100.", "PBEsol stresses of the perfect crystal, for its lattice, in the DFT code (1 atoms): 4 s on 16 vCPUs (AMD EPYC).", "PBEsol single point, with a search for lower electronic states, in the DFT code, 2 runs (108 to 175 atoms): 532 to 647 s each on 16 vCPUs (AMD EPYC, Intel Xeon).", "PBEsol single point, with a search for lower electronic states, in the DFT code, 7 runs (108 to 175 atoms): 28 to 64 s each on one H100.", "RPBE stresses of the perfect crystal, for its lattice, in the DFT code (1 atoms): 5 s on 16 vCPUs (AMD EPYC).", "RPBE single point, with a search for lower electronic states, in the DFT code, 2 runs (108 to 175 atoms): 605 to 855 s each on 16 vCPUs (AMD EPYC, Intel Xeon).", "RPBE single point, with a search for lower electronic states, in the DFT code, 7 runs (108 to 175 atoms): 30 to 62 s each on one H100.", "r²SCAN relaxation, 10 runs (175 atoms): 183 to 588 s each on 16 vCPUs (AMD EPYC, AMD EPYC 9755, Intel Xeon, Intel Xeon 6975P-C).", "r²SCAN single point, with a search for lower electronic states, in the DFT code, 8 runs (175 atoms): 1,056 to 3,344 s each on 16 vCPUs (AMD EPYC, Intel Xeon).", "r²SCAN relaxation, 6 runs (175 atoms): 19 to 26 s each on one H100.", "r²SCAN single point, with a search for lower electronic states, in the DFT code, in which at least one calculation stopped for want of memory: 181 s on 16 vCPUs (AMD EPYC)."]}